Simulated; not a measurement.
{"formula": "AcRh(BO3)2", "space_group": "R-3", "property": "spin–orbit splittings at the band edges", "method": {"name": "r²SCAN with spin–orbit coupling", "program": "dft", "known_error": "In our tests on 11 semiconductors with no atom heavier than tellurium, r²SCAN's split-off energies were typically 5% under the measured ones (in Carrier and Wei, arXiv:cond-mat/0403409), while its gaps are usually too narrow, and its spin splittings have had only one test against measurement (Sakano et al., arXiv:1205.3005)."}, "notes": ["The bands, and so the gap, were made self-consistent with spin–orbit coupling, with no atom moved.", "The crystal has an inversion, which with time reversal keeps every level twofold, so no band's spins are split.", "Coordinates of k are in the reciprocal axes of the conventional cell.", "The remaining notes are on the crystal's structure and ground state.", "In our tests on compounds of Rh, Ir, Pd, Pt or Au with oxygen or a halogen, the gap in r²SCAN was typically 30 to 50% narrower than HSE06's, which may itself be too wide."], "values": {"r²SCAN_gap_without_the_coupling_eV": 2.22, "r²SCAN_gap_with_the_coupling_eV": 2.2, "valence_top_at": "zone-boundary point k = (0.5, 0, 0.5)", "conduction_bottom_at": "zone-boundary point k = (0, 0.5, 1)", "valence_spin_splitting_meV": 0, "valence_spin_splitting_coefficient_α_eV_Å": 0, "conduction_spin_splitting_meV": 0, "conduction_spin_splitting_coefficient_α_eV_Å": 0}, "structure": {"cell": {"a": 4.952, "c": 16.695}, "sites": [["Rh", "3a", 0, 0, 0], ["Ac", "3b", 0, 0, 0.5], ["B", "6c", 0, 0, 0.2668], ["O", "18f", 0.0346, 0.4175, 0.4053]], "relaxed_in": "r²SCAN", "starting_structure": "a calculated one from the Alexandria database"}, "ground_state": {"method": "r²SCAN", "program": "dft", "energy_above_hull_meV_per_atom": 50, "magnetic_order": "none"}, "notes_on_the_results": {"notes": ["Without the coupling, neither edge is a threefold level that lies clear of the other bands, so no split-off energy is given."]}, "run_times": {"this_property": ["r²SCAN+SOC single point with band energies (10 atoms, 81 k-points, with a search for the band edges over many further k-points): 49 s on 16 vCPUs (Intel Xeon)."]}}